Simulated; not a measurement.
{"formula": "Fe3ZnAl4", "space_group": "P4/mmm", "property": "electric field gradients and quadrupole couplings", "method": {"name": "r²SCAN", "program": "dft", "known_error": "In our tests on 74 crystals, none a known magnet or with a U, 83 quadrupole couplings lay typically 10% from the measured ones, but small ones can be far off, and in four salts with nearly degenerate d orbitals Fe's Mössbauer splittings were mostly 1.6 to 3 times too large."}, "notes": ["The gradients are for atoms at rest. Vzz is the tensor's principal value of largest size. A coupling is the size of eQVzz/h, for the isotope's tabulated quadrupole moment Q (Stone, IAEA, INDC(NDS)-0833, 2021). A site's number counts its element's sites in the structure's order.", "The gradients are those of the magnetic state, whose order, uneven filling of the orbitals or slight distortion can give a site a gradient or an asymmetry that the structure's symmetry forbids. Where it makes a site's atoms differ, the largest is given. An NQR line leaves out the hyperfine field of that order, which would split it.", "The remaining notes are on the crystal's structure and ground state.", "r²SCAN puts the magnetic metals Cr, Fe and Co too low in energy beside many of their compounds, so one that has been made can seem unstable, most of all where that element is among its competing phases.", "r²SCAN can give a metal moments that are too large, or that the real one lacks, and can choose the wrong order."], "caution": "Some of these results are doubtful; see the notes after them.", "structure": {"cell": {"a": 3.748, "c": 7.483}, "sites": [["Fe", "1a", 0, 0, 0], ["Fe", "1b", 0, 0, 0.5], ["Fe", "1c", 0.5, 0.5, 0], ["Zn", "1d", 0.5, 0.5, 0.5], ["Al", "4i", 0, 0.5, 0.2432]], "relaxed_in": "r²SCAN", "starting_structure": "a calculated one from the Alexandria database"}, "values": {"sites": {"Fe1": {"Vzz_1e21_V_per_m2": 1.89, "asymmetry": 0.0}, "Fe2": {"Vzz_1e21_V_per_m2": -3.65, "asymmetry": 0.0}, "Fe3": {"Vzz_1e21_V_per_m2": -0.74, "asymmetry": 0.0}, "Zn": {"Vzz_1e21_V_per_m2": 3.43, "asymmetry": 0.0, "isotope": "67Zn", "quadrupole_coupling_size_MHz": 10.1, "highest_NQR_line_MHz": 3.04}, "Al": {"Vzz_1e21_V_per_m2": 0.64, "asymmetry": 0.79, "Vzz_axis": "at right angles to c", "isotope": "27Al", "quadrupole_coupling_size_MHz": 2.26, "highest_NQR_line_MHz": 0.617}}}, "ground_state": {"method": "r²SCAN", "program": "dft", "energy_above_hull_meV_per_atom": 56, "magnetic_order": "ferrimagnetic"}, "notes_on_the_results": {"notes": ["By Löwdin's projections, Al's p orbital along the axis of Vzz holds 0.82 electrons, and the two across it 0.90 each on average. These counts move charge from anions to cations, so they compare only between sites with like neighbours, and to about 0.03 electron. In our tests an imbalance of under 0.2 electron followed the gradient poorly.", "At Fe1, Fe2, Fe3 and Zn, a coarser mesh of k-points may change the gradient by up to a quarter, or by 0.04 × 10²¹ V/m² where it is small.", "The remaining notes are on the crystal's structure and ground state.", "The crystal's relaxation moved far from the starting structure.", "Against the structure on which the magnetic orders were first compared, the lowest one's relaxation strains the crystal by up to 2.2%."]}, "run_times": {"this_property": ["r²SCAN single point with electric field gradients, 2 runs (8 atoms, spin-polarised): 28 s (1,728 k-points) and 39 s (3,872 k-points) on 16 vCPUs (AMD EPYC).", "r²SCAN single point (8 atoms, 968 k-points, spin-polarised): 51 s on 4 vCPUs (AMD EPYC).", "Together these used 21 vCPU-minutes."]}}